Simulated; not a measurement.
{"formula": "Bi2GeO5", "space_group": "Cmc2_1", "property": "point defect", "of": {"defect": "interstitial Ge"}, "method": {"name": "r²SCAN supercell at one k-point, searched from several starting structures in PBEsol, relaxed in VASP, given its energies by single points in our DFT code, corrected for its size, and set against HSE06's band edges, with VASP's changes of energy in a larger supercell of 144 atoms", "program": "VASP 6.6.1 for the supercells' structures, with our DFT code for their energies, our DFT code for the band edges and the permittivity, and pydefect 0.10.1 for the correction", "known_error": "This sort of defect wasn't checked systematically, but donors' levels deeper than 0.1 eV were 0.4 eV from measured ones on average, and anion vacancies' 0.6 eV; formation energies were 0.5 eV off for Schottky and Frenkel pairs, nearly all in halides, and a like calculation of neutral oxygen vacancies was 0.8 eV off; those tests had no larger supercell. All those tests but the oxygen vacancies' had VASP's energies for the supercells, and not our DFT code's. The cells weren't relaxed again in our DFT code, which would usually change the energies only slightly. A capture's relaxation and emission peak are more sensitive to that."}, "notes": ["Charges from +4 to 0 were calculated, in a supercell of 64 atoms whose images lie 9.9 Å apart. There, at one mean-value k-point, away from Γ, VASP relaxed 47 defect structures with PBEsol, and then, with r²SCAN, the best at each charge that the defect held. A relaxation stops, often at its first step in the second functional, once it is predicted to gain under 4 meV more in the first or 8 meV in the second, and that gain is counted. One that runs out of steps may have up to 50 meV left. The size correction (after Kumagai and Oba) uses a static permittivity of 21 to 41 by axis.", "Each charge's spin was chosen in PBEsol, at a k-point that splits degenerate levels, so a higher one may be the true one. Only its likeliest places were calculated, so a lower one may have been missed. Only the nearest neighbours are listed, so longer bonds may be left out. In such a compound of Bi, HSE06's gap may be too wide as well as too narrow, and the levels' depths err with it. The edges' error also passes into the formation energies of charged states, and of those with a shallow or localised carrier.", "The remaining notes are on the crystal's structure and ground state.", "With spin–orbit coupling a gap in r²SCAN is usually too narrow, so it needn't be nearer the real one than the gap without."], "caution": "Some of these results are doubtful; see the notes after them.", "structure": {"cell": {"a": 15.722, "b": 5.519, "c": 5.401}, "sites": [["Bi", "8b", 0.1684, 0.2193, 0], ["Ge", "4a", 0, 0.3138, 0.4578], ["O", "4a", 0, 0.4163, 0.7719], ["O", "8b", 0.0959, 0.1682, 0.4065], ["O", "8b", 0.2481, 0.0146, 0.7236]], "relaxed_in": "r²SCAN", "starting_structure": "a calculated one from the Materials Project"}, "values": {"host_band_gap_eV": 3.76, "stable_charges": null, "transition_levels": [{"charges": "+4/+3", "above_valence_band_eV": 2.41, "below_conduction_band_eV": 1.35}, {"charges": "+3/0", "above_valence_band_eV": 2.65, "below_conduction_band_eV": 1.12}], "formation_energy_with_fermi_level_at_valence_band_top_eV": {"+4": -5.75, "+3": -3.34, "+2": -0.64, "+1": null, "0": 4.59}, "formation_energy_with_fermi_level_in_mid_gap_eV": 1.77, "growth_for_these_energies": {"favours_the_defect": "most", "chemical_potentials_from_elements_at_0_K_eV": {"Ge": -1.43}, "in_equilibrium_with": ["the phases into which the crystal would decompose, in its place", "elemental Bi", "solid Bi₄Ge₃O₁₂ from the Materials Project"]}, "opposite_growth": {"chemical_potentials_from_elements_at_0_K_eV": {"Ge": -3.59}, "in_equilibrium_with": ["the phases into which the crystal would decompose, in its place", "O₂ gas at 1000 K and 1 bar", "solid Bi₁₂GeO₂₀ from the Materials Project"], "adds_to_formation_energy_eV": 2.16}, "unpaired_electrons": {"+4": 0, "+3": 1, "0": 0}}, "ground_state": {"method": "r²SCAN", "program": "our DFT code", "energy_above_hull_meV_per_atom": 9, "magnetic_order": "none"}, "notes_on_the_results": {"notes": ["Aligned by the mean electrostatic potential, HSE06's valence-band top lies 0.54 eV below r²SCAN's, and its conduction-band bottom 0.26 eV above r²SCAN's, whose gap is 2.97 eV with the supercell's settings. These values leave out spin–orbit coupling, which narrows the ground state's gap by 0.27 eV. Unless it is said below, a deep level stays put while those edges move, so its depth changes by that edge's shift.", "The formation energies and levels are from single points in our DFT code with r²SCAN, at the same k-point, on the structures that VASP relaxed: the perfect cell's and the defect's at charges of +4, +3, +2, +1 and 0. The elements' energies are our DFT code's too, as the chemical potentials are. The structures, the spins, the orbitals that decide which states count, the changes in the larger supercell and the relaxation that follows a capture are VASP's. So are r²SCAN's own gap and band edges above, and the energy by which the perfect crystal traps a carrier, which therefore compares only roughly with the energies here.", "With r²SCAN, VASP also relaxed the states that are stable or nearly so in a larger supercell, of 144 atoms whose images lie 12.6 Å apart, and corrected them likewise. That changed their energies by +0.41 eV at +4, +0.12 eV at +3, −0.03 eV at +2, +0.06 eV at +1 and +0.05 eV at 0. The results include those changes, while the structures, the relaxation that follows a capture and any other state's energy are the first cell's. Counting from the valence-band top, the first cell alone gave (+4/0) at 2.68 eV. A still larger cell might move the formation energy by up to as much again, either way.", "The level (+3/0) takes more than one electron at once, but a charge between may be stable, so a negative U isn't shown.", "At a charge of +3, with one unpaired electron and 51% of the atoms' spin on one Bi, it has 5 O at 1.85 to 1.94 Å, and one Bi atom has moved 1.2 Å away from it. At a charge of +4, it has 5 O at 1.83 to 1.90 Å, and one Bi atom has moved 0.9 Å away from it. At a charge of 0, it has 2 O at 1.80 to 1.84 Å, and one Ge atom has moved 1.1 Å away from it.", "At a charge of +2 it or the atoms near it can rearrange, but the best such structure that was found misses being stable by 0.06 eV where it comes nearest: it has 5 O at 1.79 to 1.92 Å, and one O atom has moved 1.6 Å off its site.", "These energies put the crystal 9 meV per atom above its competing phases of other formulas, which is within the functional's error, so it is taken as level with them, which narrows the chemical potentials' range or fixes them. From its element at 0 K, whatever else that would form, it costs 1.43 eV less.", "No figures are given for its capture of a hole at a charge of +3, since the larger supercell changed the energies of the two charges very unequally, but the atoms' relaxation between them was calculated only in the smaller one.", "At a charge of 0 at least one starting structure didn't settle, or rearranged the whole cell, and is left out. No run was made at a negative charge, since the search stops where PBEsol shows no level of the defect's own for more electrons, so such a state isn't ruled out.", "O₂ is taken as no richer than at 1000 K and 1 bar, and all else is at 0 K. With the Fermi level near enough to the valence-band top its energy is below zero, so it would form until it had pushed the Fermi level back.", "At some charges this defect may be lower with a carrier that traps itself beside it, since such a trap wasn't sought at every charge. So the values that this is likeliest to change aren't given, and the others are for the structures that were found.", "The remaining notes are on the crystal's structure and ground state.", "Learned potentials relaxed some other structures of this formula and put them higher, and DFT didn't calculate them, so one may still be lower.", "Without spin–orbit coupling, a wide gap in r²SCAN of an oxide of Bi is typically within about 10% of the measured edge of absorption."]}, "run_times": {"this_property": ["Our DFT code, r²SCAN single point, 7 runs: from 23 s (16 atoms, 36 k-points) to 56 s (65 atoms, 1 k-point, spin-polarised, charged cell) on 4 vCPUs (Intel Xeon), summing to 4.0 min.", "Our DFT code, HSE06 single point with band energies (16 atoms, 24 k-points, bands at 2 k-points): 41 s on 16 vCPUs (AMD EPYC).", "Our DFT code, r²SCAN single point with band energies (16 atoms, 100 k-points, bands at 4 k-points): 21 s on 4 vCPUs (AMD EPYC).", "Our DFT code, r²SCAN DFPT Γ-point phonons, permittivity and Born charges with their ground state (16 atoms, 36 k-points, further k-points of its own for the field's response): 37 s on 16 vCPUs (AMD EPYC).", "Our DFT code, r²SCAN DFPT Γ-point phonons with their ground state (16 atoms, 200 k-points): 93 s on 16 vCPUs (AMD EPYC).", "pydefect, finite-size charge corrections, 45 runs: 2 to 3 s each on 4 vCPUs (AMD EPYC), summing to 99 s.", "Its runs, timed or not, include those on the perfect crystal, and any on an element, but not those behind its hull of competing phases."]}}